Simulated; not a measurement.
{"material": "amorphous Si₉₁Mg₉ oxynitride with 14% N", "family": "silicate glasses and oxynitrides", "design": {"base": "Si", "second": "Mg", "second_percent": 9, "third": null, "third_percent": 0, "fourth": null, "fourth_percent": 0, "nitrogen": 14}, "nominal_atomic_percent": {"Mg": 3.23, "N": 8.97, "O": 55.12, "Si": 32.67}, "method": "The learned potential PET-MAD-S 1.6 cooled 6 melts of about 100 atoms (starting temperature 4300 to 4500 K) at 95 to 99 K/ps, with its pressure corrected to DFT's, to 45% of their starting temperature, and then to 300 K in a few ps. r²SCAN+rVV10 then relaxed each glass's atoms and volume at 0 K. Springs kept the hot anions from pairing. So fast a quench leaves more disorder than a real glass has, and the composition may really crystallise or unmix. VASP then calculated the cells in r²SCAN+rVV10 at one k-point, without spin. A cell counts as relaxed if no force is over 0.15 eV/Å. A learned potential proposes how the ions follow a strain or a field, and directions in which it slides are pinned. That can leave one cell's modulus a fifth too high. The moduli are Voigt's averages, an upper bound. Neighbours are counted within 1.32 times the cation's usual distance to its three nearest anions, and their means are over the cations. The mean bond length averages each kind of bond's median. The formation energy is from the elements' crystals and molecules, whose runs had their own cutoff and k-meshes, with no correction. The electrons' responses are plain r²SCAN's. The spectrum is of independent electrons on a finer mesh, with the empty bands raised by HSE06's shift. Tauc's line is fitted where α is 30,000 to 200,000 per cm, and no gap is given where it ends well below the cells' lowest transitions. The index is at 633 nm, from ε∞ in a finite field, with that spectrum's dispersion.", "check_against_measurements": {"summary": "Against measurements on dense films and bulk glasses of oxides and oxynitrides, this method's mean error, and its root-mean-square error in a change, were: density 1% low and 5% (45 cases); Young's modulus 18% low and 21% (29 cases); index 1% high and 3% (34 cases); dielectric constant κ 3% low and 37% (76 cases); Tauc gap 13% low and 23% (31 cases, and 1 with no value). Over amorphous materials of all sorts, they were 1% high and 2% for 50 bond lengths, and 1% high and 13% for 53 coordination numbers. No formation energy or thermal conductivity was compared.", "properties": {"density": {"bar": "met", "least_change_taken_as_resolved": "12%"}, "Young's modulus": {"bar": "missed, with an error in a change of 21% (23% among films), against a bar of 11% and 64% for predicting no change", "least_change_taken_as_resolved": "26%"}, "refractive index": {"bar": "missed, with an error in a change of 4.1% among films, against a bar of 3.5% and 19% for predicting no change", "least_change_taken_as_resolved": "7%"}, "dielectric constant κ": {"bar": "missed, with an error in a change of 37% (45% among films), against a bar of 15% and 90% for predicting no change", "least_change_taken_as_resolved": "45%"}, "Tauc gap": {"bar": "missed, with an error in a change of 23%, against a bar of 9% and 39% for predicting no change", "least_change_taken_as_resolved": "26%"}, "mean bond length": {"bar": "missed, with an error in a change of 2.7% among films, against a bar of 2% and 22% for predicting no change", "least_change_taken_as_resolved": "4%"}, "mean coordination number": {"bar": "missed, with an error in a change of 13% (15% among films), against a bar of 10% and 69% for predicting no change", "least_change_taken_as_resolved": "17%"}}}, "density_g_per_cm3": {"mean": 2.331, "standard_error": 0.031, "cells": 6}, "youngs_modulus_gpa": {"mean": 76.826, "standard_error": 2.785, "cells": 6}, "refractive_index": {"mean": 1.544, "standard_error": 0.005, "cells": 4}, "static_dielectric_constant": {"mean": 4.725, "standard_error": 0.034, "cells": 4}, "tauc_gap_ev": {"mean": 5.989, "standard_error": 0.402, "cells": 4}, "mean_coordination": {"mean": 3.986, "standard_error": 0.02, "cells": 6}, "mean_bond_length_angstrom": {"mean": 1.675, "standard_error": 0.004, "cells": 6}, "formation_energy_ev_per_atom": {"mean": -2.639, "standard_error": 0.011, "cells": 6}, "reuss_lower_bound_on_youngs_modulus_gpa": 66.902, "neighbours": {"Mg": {"N": {"number": 0.895, "median_distance_angstrom": 2.084}, "O": {"number": 3.158, "median_distance_angstrom": 2.017}}, "N": {"Mg": {"number": 0.315, "median_distance_angstrom": 2.084}, "Si": {"number": 2.704, "median_distance_angstrom": 1.714}}, "O": {"Mg": {"number": 0.182, "median_distance_angstrom": 2.017}, "Si": {"number": 1.921, "median_distance_angstrom": 1.622}}, "Si": {"N": {"number": 0.745, "median_distance_angstrom": 1.714}, "O": {"number": 3.235, "median_distance_angstrom": 1.622}}}, "spectrum": {"note": "Near and below the gap it includes the defect states that so fast a quench leaves.", "photon_energy_ev": [5.0, 5.5, 6.0, 6.5, 7.0, 7.5, 8.0, 8.5, 9.0], "epsilon_2": [0.002, 0.012, 0.033, 0.139, 0.146, 0.228, 0.376, 0.591, 0.884]}, "notes_on_the_results": {"remarks": ["HSE06's highest filled and lowest empty levels at Γ, which may be a defect's, lie 5.26, 4.94, 5.63, 4.94 eV apart in the cells. It puts the six levels on each side of the gap 1.03 eV further apart, on average, than r²SCAN does.", "Tauc's line is fitted to the cells' mean r²SCAN spectrum of independent electrons, raised by that much, where α is 30,000 to 200,000 cm⁻¹. α first reaches 10,000 cm⁻¹ at 6.30 eV and 100,000 cm⁻¹ at 8.20 eV.", "The cells' own indices are 1.554, 1.538, 1.535, 1.550, and those cells' mean density is 2.357 g/cm³."]}, "run_times": ["melt and quench on the learned potential PET-MAD-S 1.6 (with VASP's single points, to correct its pressure), 6 runs (95 to 105 atoms): 3,363 to 9,855 s each on 4 vCPUs (AMD EPYC, Intel Xeon).", "r²SCAN+rVV10 relaxation in VASP, 6 runs (95 to 105 atoms): 232 to 525 s each on 16 vCPUs (AMD EPYC, Intel Xeon).", "r²SCAN response to a field in VASP, 4 runs (95 to 105 atoms): 604 to 1,524 s each on 16 vCPUs (AMD EPYC, Intel Xeon).", "r²SCAN response to a field in VASP (again, by damped steps, as the Born charges had missed their sum rule), 3 runs (95 to 103 atoms): 1,316 to 1,621 s each on 16 vCPUs (Intel Xeon).", "r²SCAN+rVV10 force constants in VASP, 4 runs (95 to 105 atoms): 512 to 694 s each on 16 vCPUs (Intel Xeon).", "r²SCAN+rVV10 elastic constants in VASP, 6 runs (95 to 105 atoms): 519 to 997 s each on 16 vCPUs (AMD EPYC, Intel Xeon).", "HSE06 levels in VASP, 4 runs (95 to 105 atoms): 119 to 170 s each on 16 vCPUs (AMD EPYC).", "r²SCAN optical spectrum in VASP, 4 runs (95 to 105 atoms): 492 to 1,409 s each on 16 vCPUs (AMD EPYC, Intel Xeon)."]}